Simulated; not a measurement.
{"formula": "YAlB4", "space_group": "Cmmm", "property": "Bader charges", "method": {"name": "r²SCAN, with Bader's analysis of the density", "program": "our DFT code", "known_error": "In our tests on over 100 crystals, our DFT code's and VASP's mean charges of an element differed by 0.01 e in the median, and by about 0.3 e at most, in perchlorates, where our DFT code's match a calculation with all the electrons."}, "notes": ["Sites are numbered by element in the order of the structure's list, and are given only where an element's atoms differ by 0.05 e or more.", "A Bader charge is not an oxidation state: in a salt it's usually smaller, and in an alloy it also counts how the atoms share the space.", "Our own script averages the atoms' charges, and gives any maximum of the density on a bond between two like atoms of a non-metal or metalloid to those atoms.", "Electrons between the atoms, as in an electride, count as an atom's unless the density has a maximum there."], "structure": {"cell": {"a": 7.338, "b": 9.367, "c": 3.561}, "sites": [["Y", "4i", 0, 0.1996, 0], ["Al", "4g", 0.3203, 0, 0], ["B", "4h", 0.1221, 0, 0.5], ["B", "4j", 0, 0.4083, 0.5], ["B", "8q", 0.2221, 0.3407, 0.5]], "relaxed_in": "r²SCAN", "starting_structure": "a calculated one, made by putting other elements into a structure from the Materials Project or the Crystallography Open Database and relaxing it with the learned potential PET-OMat"}, "values": {"mean_charges_e": {"Y": 1.71, "Al": 2.17, "B": -0.97}, "charges_of_unlike_sites_e": {"B1": -1.04, "B2": -1.11, "B3": -0.86}, "mean_basin_volumes_Å3": {"Y": 12.9, "Al": 4.9, "B": 10.9}}, "ground_state": {"method": "r²SCAN", "program": "our DFT code", "energy_above_hull_meV_per_atom": 15, "magnetic_order": "none"}, "run_times": {"this_property": ["Our DFT code, r²SCAN single point with Bader charges (12 atoms, 686 k-points): 23 s on 4 vCPUs (AMD EPYC)."]}}